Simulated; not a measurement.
{"property": "how strain changes a hop's barrier", "host": "bixbyite Sc2O3", "formula": "Sc2O3", "defect": "an interstitial Zn", "symbol": "Zn_i", "method": "Plane-wave PAW DFT, in a supercell of 160 sites with one k-point away from Γ, Gaussian smearing of 0.01 eV and no symmetry, at 0 K and without vibrations, dispersion or spin–orbit coupling. The starts are the lowest form and the highest saddle of the lowest path for long-range travel that a search with elastic bands had found in r²SCAN, without strain and with an older build. r²SCAN relaxed the atoms to 0.005 eV/Å without strain, and to 0.01 at each strain of the series. The saddle, to twice those forces, came from a minimum-mode search that tested its curvature and order once but not its ends, and was mostly followed by relaxations across that mode and our own Newton steps along it. HSE06 and PBEsol each moved the atoms again, without strain. Each method has its own lattice and elastic constants, and its cutoff's middle is 570 eV in r²SCAN, 510 eV in HSE06 and 510 eV in PBEsol. Each relaxed cell was searched for lower electronic states. A strained one starts from the unstrained structure and magnetic order, so another form may come lower under strain. Dipoles come from the stress less the perfect supercell's, averaged over the defect's own symmetry. Charged formation energies have Kumagai and Oba's correction, with r²SCAN's static permittivity and its slope in the strain. Their dipoles take the band edge's own slope, in place of the program's estimated offset. A barrier is a plain difference of energies.", "known_error": "This kind missed its check against measurements. The main methods missed five measured migration volumes, all small, by 93% of their mean size on average. Only one was in a host with a gap, germanium, where r²SCAN has the right sign but over twice the size. No saddle's anisotropy was checked. A migration volume can depend on the supercell's size, mostly in oxides and Ge. In r²SCAN a larger supercell changed 13 of 77 migration volumes by over 10% and 0.5 Å³, with a median of 19% among those. Ten of them were among the 32 in oxides, and two among the five in Ge.", "definitions": "Strain and stress are positive in tension. The conventional cell's a lies along x and its b in the plane of x and y, and tensors are listed as xx, yy, zz, yz, xz and xy. The elastic dipole is minus the formation energy's slope in the strain, with the atoms' chemical potentials fixed. The relaxation volume is that energy's slope in the pressure, where 1 Å³ is 6.24 meV/GPa. It's the crystal's change of volume at a fixed number of sites. An atom's listed neighbours are only its nearest, and may leave out bonds that are over about a tenth longer. A charged defect's values depend on where its electrons go, and have the Fermi level tied to the valence band's top unless they name the conduction band. Where a strain splits either edge, dipoles and slopes take its mean. The barrier is the saddle's energy over the lowest form's, which needn't lie beside it, and leaves out the defect's formation. The migration dipole is the saddle's less the mean over the lowest form's orientations, and a positive migration volume means that pressure raises the barrier. Under biaxial strain the crystal is a film on the named plane with a free face, and under uniaxial stress a bar along the named direction with free sides, both by linear elasticity. Slopes are for the printed orientation under each equivalent plane or direction. The series takes at each sign the one that lowers the energy most, as if the defect could turn, and does so for the form and the saddle separately, so it gives the easiest copy of this hop, which needn't be enough for long-range travel. The barrier's slopes hold only while a strain splits the lowest form's orientations by less than kT.", "notes": ["This charge needn't be the stable one at a given Fermi level.", "The series changes the barrier by more than the margin at which the search met another form. No such rival was strained, so at the larger strains this needn't be the barrier to travel."], "host_crystal": {"space_group": "Ia-3", "a_b_c_Å": {"r²SCAN": [9.834, 9.834, 9.834], "HSE06": [9.825, 9.825, 9.825], "PBEsol": [9.788, 9.788, 9.788]}, "volume_per_atom_Å3": {"r²SCAN": 11.89, "HSE06": 11.85, "PBEsol": 11.72}, "bulk_modulus_GPa": {"r²SCAN": 182, "HSE06": 182, "PBEsol": 179}, "elastic_constants_in_r²SCAN_GPa": {"C11": 288, "C12": 129, "C44": 93}, "band_gap_eV": {"r²SCAN": 4.44, "HSE06": 5.71, "PBEsol": 3.86}, "gap_under_pressure_meV_per_GPa": {"r²SCAN": 8.3, "HSE06": 8.1, "PBEsol": 6.1}}, "lowest_form": {"charge": 2, "net_spin_μB": 0, "structure_in_r²SCAN": {"point_group_within_0.1_Å": "3", "in_words": "One Zn lies between the sites, with 6 O at 2.07 to 2.18 Å and 4 Sc at 2.53 to 2.56 Å. The host's other largest moves are Sc by 0.40 Å.", "nearest_atoms_Å": ["Zn 0.00 0.00 0.00", "O 0.10 -2.07 -0.05", "O -2.07 0.05 -0.10", "O 0.05 0.10 2.07", "O 2.16 -0.25 -0.07", "O -0.25 0.07 -2.16", "O 0.07 2.16 0.25", "Sc -1.46 -1.46 1.46", "Sc 1.35 -1.34 -1.72", "Sc -1.34 1.72 -1.35", "Sc 1.72 1.35 1.34"]}, "Bader_charges_and_volumes_in_r²SCAN": "Zn +1.24 e and 8.4 Å³; the perfect host's O -1.40 e and 14.1 Å³; the perfect host's Sc +2.10 e and 8.6 Å³", "elastic_dipole_eV": {"r²SCAN": [7.9, 7.9, 7.9, -0.8, -0.8, 0.8], "HSE06": [8.0, 8.0, 8.0, -0.8, -0.8, 0.8], "PBEsol": [8.0, 8.0, 8.0, -0.7, -0.7, 0.7]}, "relaxation_volume_Å3": {"r²SCAN": 6.9, "HSE06": 7.0, "PBEsol": 7.1}, "relaxation_volume_with_the_Fermi_level_at_the_conduction_band_Å3": {"r²SCAN": 9.6, "HSE06": 9.6, "PBEsol": 9.1}}, "saddle": {"charge": 2, "net_spin_μB": 0, "structure_in_r²SCAN": {"point_group_within_0.1_Å": "1", "in_words": "One Zn lies between the sites, with 3 O at 1.82 to 1.85 Å and 3 Sc at 2.50 to 2.62 Å. The host's other largest moves are Sc by 0.49 Å and Sc by 0.31 Å.", "nearest_atoms_Å": ["Zn 0.00 0.00 0.00", "O 0.44 1.57 0.79", "O 0.60 -0.83 -1.52", "O -1.64 -0.39 0.76", "Sc 2.26 0.74 -0.80", "Sc -1.07 -2.17 -0.69", "Sc -0.65 0.63 2.46"]}, "Bader_charges_and_volumes_in_r²SCAN": "Zn +1.15 e and 9.7 Å³", "elastic_dipole_eV": {"r²SCAN": [12.2, 14.1, 15.4, 3.6, -2.7, 4.4], "HSE06": [12.4, 14.3, 15.5, 3.8, -2.9, 4.6], "PBEsol": [11.9, 13.9, 15.2, 3.4, -2.7, 4.2]}, "relaxation_volume_Å3": {"r²SCAN": 12.2, "HSE06": 12.3, "PBEsol": 12.2}, "relaxation_volume_with_the_Fermi_level_at_the_conduction_band_Å3": {"r²SCAN": 14.9, "HSE06": 15.0, "PBEsol": 14.2}}, "hop": {"largest_moves_between_its_ends": "Zn by (1.2, -1.2, 1.1) Å", "barrier_eV": {"r²SCAN": 0.76, "HSE06": 0.79, "PBEsol": 0.74}, "migration_dipole_eV": {"r²SCAN": [4.3, 6.2, 7.5, 3.6, -2.7, 4.4], "HSE06": [4.4, 6.3, 7.6, 3.8, -2.9, 4.6], "PBEsol": [3.9, 5.9, 7.2, 3.4, -2.7, 4.2]}, "migration_volume_Å3": {"r²SCAN": 5.3, "HSE06": 5.3, "PBEsol": 5.1}, "slopes_of_the_barrier": {"meV_per_%_of_biaxial_strain": {"(0 0 1)": {"r²SCAN": -38, "HSE06": -40, "PBEsol": -33}, "(0 1 0)": {"r²SCAN": -62, "HSE06": -65, "PBEsol": -57}, "(1 0 0)": {"r²SCAN": -98, "HSE06": -100, "PBEsol": -95}}, "meV_per_%_of_strain_under_uniaxial_stress": {"[1 1 0]": {"r²SCAN": -69, "HSE06": -73, "PBEsol": -64}, "[1 -1 0]": {"r²SCAN": 39, "HSE06": 42, "PBEsol": 39}, "[1 0 -1]": {"r²SCAN": -57, "HSE06": -60, "PBEsol": -55}, "[1 0 1]": {"r²SCAN": 10, "HSE06": 11, "PBEsol": 12}, "[0 1 -1]": {"r²SCAN": 7, "HSE06": 9, "PBEsol": 6}, "[0 1 1]": {"r²SCAN": -82, "HSE06": -85, "PBEsol": -79}}}, "classical_rates_with_an_assumed_prefactor_of_1e13_per_s": {"at_400_°C": {"log10_of_hops_per_s": {"r²SCAN": 7.3, "HSE06": 7.1, "PBEsol": 7.5}, "factor_at_1_GPa_of_pressure": {"r²SCAN": 0.57, "HSE06": 0.56, "PBEsol": 0.58}, "range_of_the_methods_in_decades": 0.4}}}, "agreement_of_the_methods": "Each of the defect's volumes and slopes has 3 methods. Of the 14 that aren't close to zero, they agree on every sign, and their range is a median 7% of the largest size.", "series_in_r²SCAN": {"hydrostatic_pressure": {"volume_change_%": [-1.5, 0.0, 1.5], "pressure_GPa": [2.83, 0.0, -2.64], "lowest_form": {"mean_distance_from_Zn_to_its_6_nearest_O_Å": [2.114, 2.124, 2.134]}, "saddle": {"mean_distance_from_Zn_to_its_3_nearest_O_Å": [1.826, 1.832, 1.839]}, "barrier_eV": [0.851, 0.76, 0.672]}, "biaxial_strain_on_(0 0 1)_unless_another_is_named": {"strain_%": [-2.0, -1.0, 0.0, 1.0, 2.0], "stress_GPa": [-6.42, -3.11, 0.0, 2.92, 5.64], "volume_change_per_unit_strain": 1.1, "lowest_form": {"mean_distance_from_Zn_to_its_6_nearest_O_Å": [2.114, 2.118, 2.124, 2.133, 2.144]}, "saddle": {"plane": ["(0 0 1)", "(0 0 1)", null, "(1 0 0)", "(1 0 0)"], "mean_distance_from_Zn_to_its_3_nearest_O_Å": [1.828, 1.83, 1.832, 1.839, 1.849]}, "barrier_eV": [0.843, 0.8, 0.76, 0.659, 0.552]}, "uniaxial_stress_along_[1 1 0]_unless_another_is_named": {"strain_%": [-1.0, 0.0, 1.0], "stress_GPa": [-2.34, 0.0, 2.25], "volume_change_per_unit_strain": 0.42, "lowest_form": {"direction": ["[1 -1 0]", null, "[1 1 0]"], "mean_distance_from_Zn_to_its_6_nearest_O_Å": [2.123, 2.124, 2.127]}, "saddle": {"direction": ["[1 -1 0]", null, "[0 1 1]"], "mean_distance_from_Zn_to_its_3_nearest_O_Å": [1.831, 1.832, 1.836]}, "barrier_eV": [0.73, 0.76, 0.687]}}, "run_times": ["r²SCAN relaxation and search for lower states of the perfect supercell, in the DFT code (160 atoms): 311 s on 8 vCPUs (AMD EPYC).", "r²SCAN relaxation and search for lower states, in the DFT code (161 atoms): 390 s on 8 vCPUs (AMD EPYC 9755).", "r²SCAN relaxations and searches for lower states under strain of the perfect supercell, in the DFT code, 6 runs (160 atoms): 551 to 1,121 s each on 8 vCPUs (AMD EPYC).", "r²SCAN relaxations and searches for lower states under strain, in the DFT code (161 atoms): 2,781 s on 8 vCPUs (AMD EPYC 9755).", "r²SCAN saddle search and search for lower states, in the DFT code (161 atoms): 1,123 s on 8 vCPUs (AMD EPYC 9755).", "r²SCAN saddle searches and searches for lower states under strain, in the DFT code (161 atoms): 2,781 s on 8 vCPUs (AMD EPYC 9755).", "HSE06 relaxation and search for lower states of the perfect supercell, in the DFT code (160 atoms): 33 s on one H200.", "HSE06 relaxation and search for lower states, in the DFT code (161 atoms): 34 s on one H100.", "HSE06 saddle search and search for lower states, in the DFT code (161 atoms): 56 s on one H100.", "PBEsol relaxation and search for lower states of the perfect supercell, in the DFT code (160 atoms): 114 s on 8 vCPUs (AMD EPYC).", "PBEsol relaxation and search for lower states, in the DFT code (161 atoms): 174 s on 8 vCPUs (AMD EPYC 9755).", "PBEsol saddle search and search for lower states, in the DFT code (161 atoms): 185 s on 8 vCPUs (AMD EPYC 9755)."]}